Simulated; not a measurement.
{"formula": "AgMgAsO4", "space_group": "I-4", "property": "spin–orbit splittings at the band edges", "method": {"name": "r²SCAN with spin–orbit coupling", "program": "dft", "known_error": "In our tests on 11 semiconductors with no atom heavier than tellurium, r²SCAN's split-off energies were typically 5% under the measured ones (in Carrier and Wei, arXiv:cond-mat/0403409), while its gaps are usually too narrow, and its spin splittings have had only one test against measurement (Sakano et al., arXiv:1205.3005)."}, "notes": ["The bands, and so the gap, were made self-consistent with spin–orbit coupling, with no atom moved.", "Coordinates of k are in the reciprocal axes of the conventional cell.", "The remaining notes are on the crystal's structure and ground state.", "r²SCAN puts Cu's and Ag's filled d levels too high, so such a compound's gap is typically 0.8 to 1.5 eV too narrow, and can close."], "values": {"r²SCAN_gap_without_the_coupling_eV": 2.19, "r²SCAN_gap_with_the_coupling_eV": 2.12, "valence_top_at": "near k = (0.25, 0.08, 1)", "conduction_bottom_at": "Γ", "valence_spin_splitting_meV": 47, "conduction_spin_splitting_meV": 0, "conduction_spin_splitting_coefficient_α_eV_Å": "under 0.05"}, "structure": {"cell": {"a": 5.25, "c": 7.857}, "sites": [["Ag", "2a", 0, 0, 0], ["Mg", "2b", 0, 0, 0.5], ["As", "2c", 0, 0.5, 0.25], ["O", "8g", 0.1494, 0.2806, 0.3713]], "relaxed_in": "r²SCAN", "starting_structure": "a calculated one from the Alexandria database"}, "ground_state": {"method": "r²SCAN", "program": "dft", "energy_above_hull_meV_per_atom": 55, "magnetic_order": "none"}, "notes_on_the_results": {"notes": ["Without the coupling, neither edge is a threefold level that lies clear of the other bands, so no split-off energy is given.", "Spins at the valence edge: the band's two branches lie 47 meV apart. The edge is a valley away from the k-points at which time reversal makes them meet, so it has no linear coefficient. Of such points the band comes nearest to the edge at the zone-boundary point k = (0, 0, 1), 38 meV lower, near which its branches part by 2αk, with α of 0.11 eV Å across [0 0 1] and next to nothing along it.", "Spins at the conduction edge: the band's two branches lie within 1 meV of each other. Near Γ they have no splitting that is linear in k, or one with a coefficient under 0.05 eV Å. The fit gives about 0.006, which is too small to be resolved here."]}, "run_times": {"this_property": ["r²SCAN+SOC single point with band energies (7 atoms, 72 k-points, with a search for the band edges over many further k-points): 14 s on 16 vCPUs (AMD EPYC)."]}}